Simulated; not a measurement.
{"material": "amorphous HfTiO₄ on GaN", "family": "amorphous insulators on GaN and silicon carbide", "design": {"channel": "GaN", "host": "Ti", "guest": "Hf", "share": 0.5, "nitrogen": 0}, "what": "one periodic stack of amorphous HfTiO₄ and GaN(0001), with two interfaces", "formula": "Ga120Hf18Ti18H18N120O81", "method": "Quenched from the melt with the learned potential PET-MAD, and partly relaxed in r²SCAN with the channel's inner planes held. The barriers use this stack's line-up, HSE06 edges for the channel, and dielectric-dependent PBE0 edges for the vibrating glass. The channel is two mirrored halves, whose backs are capped with hydrogen and face each other across a gap.", "check_against_measurements": {"summary": "Barriers for holes were compared with 18 photoemission values from three groups, mostly of simple oxides on GaN. A change of insulator within one group's values was 0.63 eV off, against 1.03 eV for predicting no change, but among the metal oxides alone it was hardly better than predicting no change. Barriers for electrons failed the same check (1.6 eV off, no better than no change), and oxynitrides, the interface's own dipole and the other properties are unchecked.", "properties": {"barrier for holes": {"bar": "missed, with an error in a change of 0.63 eV, where 0.5 was allowed and predicting no change gives 1.03", "least_change_taken_as_resolved": "0.65 eV"}}, "failed": {"barrier for electrons": "an error in a change of 1.63 eV, against a bar of 0.50 and 1.60 for predicting no change"}}, "known_limit": "Against 12 measured cases on GaN and SiC, ten of this method's conduction edges were within about 0.8 eV, as often high as low. MgO's was about 3 eV too low, and that of an oxide of Al and Ti 1.5 eV too high. So a change in the barrier for electrons between insulators was no better than predicting none.", "caveats": ["By our own rule, a cell is partly crystallised if its cations' strongest Bragg peak is over half a perfect crystal's. Glassy ones have 0.15 to 0.4 of it, and some lie between.", "The hybrid's gaps of these glasses can miss those of real films by about 2 eV either way. Silica's is 9.9 eV against a measured 8.9 (Afanas'ev and Stesmans, 2000), and MgO's barriers on GaN are 2.3 eV for holes and 0.1 for electrons, against a measured 1.2 and 2.8 (Supardan and colleagues, 2019)."], "against_photoemission": "This very pair wasn't compared. In the check's HfO₂ on GaN, the barrier for holes is 0.31 eV above the median of 2 series of measurements (whose values span 1.3 eV). In the check's TiO₂ on GaN, the insulator's conduction edge over the channel's valence edge is 0.53 eV above one group's measured value, and the barrier for holes is 0.34 eV above one group's measured value. This design may miss by another amount.", "quench_ps": 13.8, "partly_crystallised": false, "strongest_bragg_peak_of_the_cations": 0.25, "barriers_ev": {"electrons": 1.209, "holes": 0.764}, "r2scan_gap_at_one_k_point_ev": 2.415, "largest_force_left_ev_angstrom": 0.117, "structure_from_learned_potential": {"lattice_angstrom": [[9.567, 5.524, 0.0], [-9.567, 5.524, 0.0], [0.0, 0.0, 46.435]], "sites_fractional": [["Ga", 0.9951, 0.5037, 0.6054], ["Ga", 0.1633, 0.8321, 0.6022], ["Ga", 0.0003, 0.0005, 0.6023], ["Ga", 0.1649, 0.3291, 0.6073], ["Ga", 0.3286, 0.6648, 0.6069], ["Ga", 0.3368, 0.1682, 0.6024], ["Ga", 0.4982, 0.5013, 0.6042], ["Ga", 0.6678, 0.8354, 0.6046], ["Ga", 0.4948, 0.9989, 0.6037], ["Ga", 0.668, 0.3392, 0.6025], ["Ga", 0.8307, 0.6687, 0.6028], ["Ga", 0.831, 0.1668, 0.6044], ["N", 0.165, 0.6635, 0.5906], ["N", 0.3317, 0.0004, 0.5894], ["N", 0.1679, 0.1677, 0.5905], ["N", 0.3294, 0.499, 0.5921], ["N", 0.4972, 0.8306, 0.5916], ["N", 0.4993, 0.3367, 0.5896], ["N", 0.6623, 0.6673, 0.5904], ["N", 0.8334, 0.0011, 0.5899], ["N", 0.6627, 0.1681, 0.5906], ["N", 0.8331, 0.5039, 0.589], ["N", 0.9975, 0.8332, 0.5893], ["N", 0.0005, 0.3361, 0.5928], ["Ga", 0.1667, 0.6654, 0.5486], ["Ga", 0.3335, 0.0001, 0.5477], ["Ga", 0.167, 0.1675, 0.5483], ["Ga", 0.3323, 0.4999, 0.5493], ["Ga", 0.4992, 0.8321, 0.549], ["Ga", 0.5001, 0.3342, 0.5478], ["Ga", 0.6658, 0.6667, 0.5483], ["Ga", 0.833, 0.0, 0.5481], ["Ga", 0.6661, 0.1667, 0.5484], ["Ga", 0.8339, 0.5006, 0.5477], ["Ga", 0.9997, 0.8332, 0.5476], ["Ga", 0.0007, 0.3341, 0.5495], ["N", 0.0, 0.5, 0.5345], ["N", 0.1667, 0.8333, 0.5345], ["N", 0.0, 0.0, 0.5345], ["N", 0.1667, 0.3333, 0.5345], ["N", 0.3333, 0.6667, 0.5345], ["N", 0.3333, 0.1667, 0.5345], ["N", 0.5, 0.5, 0.5345], ["N", 0.6667, 0.8333, 0.5345], ["N", 0.5, 0.0, 0.5345], ["N", 0.6667, 0.3333, 0.5345], ["N", 0.8333, 0.6667, 0.5345], ["N", 0.8333, 0.1667, 0.5345], ["Ga", 0.0, 0.5, 0.4924], ["Ga", 0.1667, 0.8333, 0.4924], ["Ga", 0.0, 0.0, 0.4924], ["Ga", 0.1667, 0.3333, 0.4924], ["Ga", 0.3333, 0.6667, 0.4924], ["Ga", 0.3333, 0.1667, 0.4924], ["Ga", 0.5, 0.5, 0.4924], ["Ga", 0.6667, 0.8333, 0.4924], ["Ga", 0.5, 0.0, 0.4924], ["Ga", 0.6667, 0.3333, 0.4924], ["Ga", 0.8333, 0.6667, 0.4924], ["Ga", 0.8333, 0.1667, 0.4924], ["N", 0.1667, 0.6667, 0.4786], ["N", 0.3333, 1.0, 0.4786], ["N", 0.1667, 0.1667, 0.4786], ["N", 0.3333, 0.5, 0.4786], ["N", 0.5, 0.8333, 0.4786], ["N", 0.5, 0.3333, 0.4786], ["N", 0.6667, 0.6667, 0.4786], ["N", 0.8333, 1.0, 0.4786], ["N", 0.6667, 0.1667, 0.4786], ["N", 0.8333, 0.5, 0.4786], ["N", 0.0, 0.8333, 0.4786], ["N", 1.0, 0.3333, 0.4786], ["Ga", 0.1667, 0.6667, 0.4364], ["Ga", 0.3333, 1.0, 0.4364], ["Ga", 0.1667, 0.1667, 0.4364], ["Ga", 0.3333, 0.5, 0.4364], ["Ga", 0.5, 0.8333, 0.4364], ["Ga", 0.5, 0.3333, 0.4364], ["Ga", 0.6667, 0.6667, 0.4364], ["Ga", 0.8333, 1.0, 0.4364], ["Ga", 0.6667, 0.1667, 0.4364], ["Ga", 0.8333, 0.5, 0.4364], ["Ga", 0.0, 0.8333, 0.4364], ["Ga", 1.0, 0.3333, 0.4364], ["N", 0.0, 0.5, 0.4227], ["N", 0.1667, 0.8333, 0.4227], ["N", 0.0, 0.0, 0.4227], ["N", 0.1667, 0.3333, 0.4227], ["N", 0.3333, 0.6667, 0.4227], ["N", 0.3333, 0.1667, 0.4227], ["N", 0.5, 0.5, 0.4227], ["N", 0.6667, 0.8333, 0.4227], ["N", 0.5, 0.0, 0.4227], ["N", 0.6667, 0.3333, 0.4227], ["N", 0.8333, 0.6667, 0.4227], ["N", 0.8333, 0.1667, 0.4227], ["Ga", 0.0, 0.5, 0.3805], ["Ga", 0.1667, 0.8333, 0.3805], ["Ga", 0.0, 0.0, 0.3805], ["Ga", 0.1667, 0.3333, 0.3805], ["Ga", 0.3333, 0.6667, 0.3805], ["Ga", 0.3333, 0.1667, 0.3805], ["Ga", 0.5, 0.5, 0.3805], ["Ga", 0.6667, 0.8333, 0.3805], ["Ga", 0.5, 0.0, 0.3805], ["Ga", 0.6667, 0.3333, 0.3805], ["Ga", 0.8333, 0.6667, 0.3805], ["Ga", 0.8333, 0.1667, 0.3805], ["N", 0.1667, 0.6667, 0.3667], ["N", 0.3333, 1.0, 0.3667], ["N", 0.1667, 0.1667, 0.3667], ["N", 0.3333, 0.5, 0.3667], ["N", 0.5, 0.8333, 0.3667], ["N", 0.5, 0.3333, 0.3667], ["N", 0.6667, 0.6667, 0.3667], ["N", 0.8333, 1.0, 0.3667], ["N", 0.6667, 0.1667, 0.3667], ["N", 0.8333, 0.5, 0.3667], ["N", 0.0, 0.8333, 0.3667], ["N", 1.0, 0.3333, 0.3667], ["H", 0.3333, 1.0, 0.3448], ["H", 0.1667, 0.1667, 0.3448], ["H", 0.3333, 0.5, 0.3448], ["H", 0.5, 0.8333, 0.3448], ["H", 0.6667, 0.6667, 0.3448], ["H", 0.6667, 0.1667, 0.3448], ["H", 0.8333, 0.5, 0.3448], ["H", 0.0, 0.8333, 0.3448], ["H", 1.0, 0.3333, 0.3448], ["Ga", 0.9932, 0.4983, 0.0006], ["Ga", 0.1649, 0.8353, 0.0016], ["Ga", 0.9997, 0.9974, 0.0008], ["Ga", 0.1643, 0.3317, 0.9995], ["Ga", 0.3244, 0.6576, 0.0015], ["Ga", 0.3315, 0.1674, 0.9976], ["Ga", 0.5001, 0.5077, 0.999], ["Ga", 0.6632, 0.8313, 0.0006], ["Ga", 0.4995, 0.0033, 0.0011], ["Ga", 0.6638, 0.3341, 0.9988], ["Ga", 0.8346, 0.6689, 0.0004], ["Ga", 0.8337, 0.1675, 0.0015], ["N", 0.161, 0.6649, 0.0143], ["N", 0.3327, 0.0045, 0.0141], ["N", 0.1666, 0.1661, 0.013], ["N", 0.3303, 0.4964, 0.0144], ["N", 0.4931, 0.8302, 0.0131], ["N", 0.4971, 0.3364, 0.0117], ["N", 0.6677, 0.668, 0.0141], ["N", 0.8323, 0.9988, 0.0148], ["N", 0.6661, 0.169, 0.0137], ["N", 0.8277, 0.4977, 0.014], ["N", 0.0001, 0.8342, 0.0152], ["N", 0.0009, 0.3351, 0.0141], ["Ga", 0.1657, 0.6663, 0.0562], ["Ga", 0.3332, 0.0013, 0.0559], ["Ga", 0.1672, 0.1667, 0.0554], ["Ga", 0.3332, 0.4991, 0.0561], ["Ga", 0.4993, 0.833, 0.0557], ["Ga", 0.4995, 0.3338, 0.0548], ["Ga", 0.6671, 0.6668, 0.0559], ["Ga", 0.8335, 0.9996, 0.0562], ["Ga", 0.6669, 0.1675, 0.0559], ["Ga", 0.8324, 0.4995, 0.0558], ["Ga", 0.9998, 0.8335, 0.0565], ["Ga", 0.0008, 0.3338, 0.056], ["N", 0.0, 0.5, 0.0697], ["N", 0.1667, 0.8333, 0.0697], ["N", 0.0, 0.0, 0.0697], ["N", 0.1667, 0.3333, 0.0697], ["N", 0.3333, 0.6667, 0.0697], ["N", 0.3333, 0.1667, 0.0697], ["N", 0.5, 0.5, 0.0697], ["N", 0.6667, 0.8333, 0.0697], ["N", 0.5, 0.0, 0.0697], ["N", 0.6667, 0.3333, 0.0697], ["N", 0.8333, 0.6667, 0.0697], ["N", 0.8333, 0.1667, 0.0697], ["Ga", 0.0, 0.5, 0.1119], ["Ga", 0.1667, 0.8333, 0.1119], ["Ga", 0.0, 0.0, 0.1119], ["Ga", 0.1667, 0.3333, 0.1119], ["Ga", 0.3333, 0.6667, 0.1119], ["Ga", 0.3333, 0.1667, 0.1119], ["Ga", 0.5, 0.5, 0.1119], ["Ga", 0.6667, 0.8333, 0.1119], ["Ga", 0.5, 0.0, 0.1119], ["Ga", 0.6667, 0.3333, 0.1119], ["Ga", 0.8333, 0.6667, 0.1119], ["Ga", 0.8333, 0.1667, 0.1119], ["N", 0.1667, 0.6667, 0.1256], ["N", 0.3333, 1.0, 0.1256], ["N", 0.1667, 0.1667, 0.1256], ["N", 0.3333, 0.5, 0.1256], ["N", 0.5, 0.8333, 0.1256], ["N", 0.5, 0.3333, 0.1256], ["N", 0.6667, 0.6667, 0.1256], ["N", 0.8333, 1.0, 0.1256], ["N", 0.6667, 0.1667, 0.1256], ["N", 0.8333, 0.5, 0.1256], ["N", 0.0, 0.8333, 0.1256], ["N", 1.0, 0.3333, 0.1256], ["Ga", 0.1667, 0.6667, 0.1678], ["Ga", 0.3333, 1.0, 0.1678], ["Ga", 0.1667, 0.1667, 0.1678], ["Ga", 0.3333, 0.5, 0.1678], ["Ga", 0.5, 0.8333, 0.1678], ["Ga", 0.5, 0.3333, 0.1678], ["Ga", 0.6667, 0.6667, 0.1678], ["Ga", 0.8333, 1.0, 0.1678], ["Ga", 0.6667, 0.1667, 0.1678], ["Ga", 0.8333, 0.5, 0.1678], ["Ga", 0.0, 0.8333, 0.1678], ["Ga", 1.0, 0.3333, 0.1678], ["N", 0.0, 0.5, 0.1816], ["N", 0.1667, 0.8333, 0.1816], ["N", 0.0, 0.0, 0.1816], ["N", 0.1667, 0.3333, 0.1816], ["N", 0.3333, 0.6667, 0.1816], ["N", 0.3333, 0.1667, 0.1816], ["N", 0.5, 0.5, 0.1816], ["N", 0.6667, 0.8333, 0.1816], ["N", 0.5, 0.0, 0.1816], ["N", 0.6667, 0.3333, 0.1816], ["N", 0.8333, 0.6667, 0.1816], ["N", 0.8333, 0.1667, 0.1816], ["Ga", 0.0, 0.5, 0.2237], ["Ga", 0.1667, 0.8333, 0.2237], ["Ga", 0.0, 0.0, 0.2237], ["Ga", 0.1667, 0.3333, 0.2237], ["Ga", 0.3333, 0.6667, 0.2237], ["Ga", 0.3333, 0.1667, 0.2237], ["Ga", 0.5, 0.5, 0.2237], ["Ga", 0.6667, 0.8333, 0.2237], ["Ga", 0.5, 0.0, 0.2237], ["Ga", 0.6667, 0.3333, 0.2237], ["Ga", 0.8333, 0.6667, 0.2237], ["Ga", 0.8333, 0.1667, 0.2237], ["N", 0.1667, 0.6667, 0.2375], ["N", 0.3333, 1.0, 0.2375], ["N", 0.1667, 0.1667, 0.2375], ["N", 0.3333, 0.5, 0.2375], ["N", 0.5, 0.8333, 0.2375], ["N", 0.5, 0.3333, 0.2375], ["N", 0.6667, 0.6667, 0.2375], ["N", 0.8333, 1.0, 0.2375], ["N", 0.6667, 0.1667, 0.2375], ["N", 0.8333, 0.5, 0.2375], ["N", 0.0, 0.8333, 0.2375], ["N", 1.0, 0.3333, 0.2375], ["H", 0.3333, 1.0, 0.2595], ["H", 0.1667, 0.1667, 0.2595], ["H", 0.3333, 0.5, 0.2595], ["H", 0.5, 0.8333, 0.2595], ["H", 0.6667, 0.6667, 0.2595], ["H", 0.6667, 0.1667, 0.2595], ["H", 0.8333, 0.5, 0.2595], ["H", 0.0, 0.8333, 0.2595], ["H", 1.0, 0.3333, 0.2595], ["O", 0.4118, 0.4051, 0.9199], ["Ti", 0.0454, 0.4952, 0.7174], ["Ti", 0.0062, 0.9946, 0.8929], ["O", 0.6545, 0.0183, 0.7435], ["Ti", 0.8271, 0.5379, 0.6648], ["O", 0.4769, 0.9691, 0.6436], ["O", 0.2512, 0.9834, 0.6883], ["O", 0.1266, 0.1947, 0.9023], ["O", 0.8507, 0.1095, 0.8072], ["O", 0.6337, 0.3961, 0.6917], ["O", 0.1851, 0.3106, 0.6468], ["Hf", 0.6483, 0.0009, 0.6653], ["O", 0.8491, 0.1569, 0.9626], ["O", 0.8171, 0.6585, 0.8505], ["Ti", 0.723, 0.3092, 0.7132], ["Hf", 0.1137, 0.3736, 0.874], ["Hf", 0.0742, 0.8407, 0.7111], ["O", 0.7415, 0.9249, 0.6988], ["O", 0.0263, 0.9953, 0.6961], ["Ti", 0.304, 0.1559, 0.8098], ["O", 0.9263, 0.0695, 0.7499], ["O", 0.5068, 0.5783, 0.9625], ["O", 0.8853, 0.4858, 0.7002], ["O", 0.3855, 0.967, 0.9113], ["O", 0.4445, 0.3257, 0.8209], ["Hf", 0.3186, 0.4905, 0.6726], ["O", 0.1002, 0.5752, 0.7525], ["O", 0.2845, 0.6311, 0.9615], ["O", 0.6512, 0.3234, 0.9584], ["O", 0.1424, 0.7053, 0.6991], ["O", 0.5895, 0.8384, 0.8297], ["Ti", 0.1705, 0.7456, 0.7695], ["O", 0.9988, 0.9721, 0.8558], ["Hf", 0.5245, 0.2823, 0.8596], ["O", 0.8771, 0.8119, 0.9069], ["O", 0.6124, 0.2455, 0.7436], ["O", 0.087, 0.7372, 0.8076], ["O", 0.6601, 0.9988, 0.8727], ["O", 0.6902, 0.853, 0.6449], ["O", 0.337, 0.1793, 0.956], ["Hf", 0.8093, 0.3985, 0.9278], ["O", 0.3626, 0.1034, 0.78], ["Ti", 0.502, 0.3491, 0.6633], ["Hf", 0.2069, 0.7021, 0.839], ["Hf", 0.4929, 0.0508, 0.7611], ["O", 0.3344, 0.0808, 0.844], ["O", 0.893, 0.8704, 0.7993], ["O", 0.6764, 0.8629, 0.9617], ["Ti", 0.4821, 0.7442, 0.7956], ["O", 0.5463, 0.4827, 0.8615], ["O", 0.9897, 0.9869, 0.9606], ["O", 0.1779, 0.3367, 0.9595], ["Ti", 0.2509, 0.2676, 0.9327], ["O", 0.8956, 0.3022, 0.7289], ["O", 0.6839, 0.1894, 0.9153], ["Hf", 0.4924, 0.1621, 0.9311], ["O", 0.8192, 0.6848, 0.6426], ["O", 0.4857, 0.4903, 0.6456], ["O", 0.0903, 0.5187, 0.855], ["O", 0.4013, 0.1737, 0.8934], ["Hf", 0.6807, 0.062, 0.8287], ["O", 0.4396, 0.7576, 0.9158], ["Hf", 0.293, 0.8252, 0.6697], ["Ti", 0.7978, 0.1462, 0.8924], ["O", 0.8577, 0.0362, 0.9095], ["O", 0.6445, 0.2125, 0.8448], ["O", 0.8854, 0.588, 0.91], ["O", 0.329, 0.8689, 0.7503], ["O", 0.7989, 0.1421, 0.6425], ["O", 0.3132, 0.6496, 0.6482], ["O", 0.8677, 0.6765, 0.9624], ["Ti", 0.8156, 0.1018, 0.7266], ["O", 0.9152, 0.2205, 0.8632], ["O", 0.1675, 0.4603, 0.6995], ["O", 0.3656, 0.1807, 0.643], ["O", 0.3704, 0.6118, 0.8551], ["O", 0.5911, 0.6738, 0.8993], ["O", 0.658, 0.3922, 0.897], ["Ti", 0.1242, 0.5109, 0.935], ["O", 0.171, 0.8266, 0.6406], ["O", 0.1347, 0.1319, 0.8], ["O", 0.2399, 0.4843, 0.9099], ["O", 0.014, 0.9991, 0.6426], ["Hf", 0.3359, 0.8232, 0.9415], ["O", 0.233, 0.3404, 0.847], ["Ti", 0.5504, 0.7932, 0.7183], ["O", 0.1758, 0.8411, 0.9621], ["Hf", 0.8556, 0.8591, 0.6687], ["O", 0.4716, 0.8706, 0.6954], ["O", 0.1426, 0.9527, 0.9059], ["O", 0.6967, 0.1546, 0.6945], ["Hf", 0.5104, 0.7876, 0.8738], ["O", 0.1459, 0.6766, 0.9213], ["Hf", 0.9711, 0.8071, 0.8306], ["Ti", 0.4078, 0.4759, 0.8372], ["O", 0.8856, 0.7209, 0.6924], ["O", 0.6689, 0.3869, 0.641], ["O", 0.4773, 0.0093, 0.9615], ["Hf", 0.7267, 0.6035, 0.8878], ["O", 0.9704, 0.4739, 0.9607], ["O", 0.5447, 0.0006, 0.7971], ["O", 0.1284, 0.8173, 0.8591], ["O", 0.4782, 0.6311, 0.6998], ["Hf", 0.0065, 0.7669, 0.9322], ["Ti", 0.4465, 0.5873, 0.9277], ["Ti", 0.8379, 0.0008, 0.9489], ["O", 0.5247, 0.7562, 0.7571], ["Hf", 0.192, 0.1242, 0.6696], ["O", 0.9517, 0.5248, 0.6437], ["Ti", 0.952, 0.0474, 0.7886], ["Ti", 0.2846, 0.9673, 0.8777], ["O", 0.9666, 0.3672, 0.9111], ["O", 0.0637, 0.8109, 0.7524], ["O", 0.3677, 0.8517, 0.8633], ["O", 0.3044, 0.7186, 0.8002], ["O", 0.3406, 0.3096, 0.6874], ["O", 0.4528, 0.5732, 0.8031]]}, "structure_after_r2scan": {"lattice_angstrom": [[9.567, 5.524, 0.0], [-9.567, 5.524, 0.0], [0.0, 0.0, 46.435]], "sites_fractional": [["Ga", 0.9973, 0.503, 0.6054], ["Ga", 0.1662, 0.8316, 0.6026], ["Ga", 0.0033, 0.0005, 0.6027], ["Ga", 0.1678, 0.3292, 0.6074], ["Ga", 0.3315, 0.6644, 0.6069], ["Ga", 0.3394, 0.1679, 0.6025], ["Ga", 0.5007, 0.5008, 0.6042], ["Ga", 0.671, 0.8354, 0.6048], ["Ga", 0.4979, 0.9985, 0.604], ["Ga", 0.6701, 0.3388, 0.6023], ["Ga", 0.833, 0.6678, 0.603], ["Ga", 0.8333, 0.1666, 0.6044], ["N", 0.1674, 0.6631, 0.5907], ["N", 0.3346, 0.0, 0.5896], ["N", 0.1706, 0.1675, 0.5905], ["N", 0.3321, 0.4989, 0.592], ["N", 0.5002, 0.8305, 0.5916], ["N", 0.5014, 0.3366, 0.5894], ["N", 0.6651, 0.6672, 0.5905], ["N", 0.8363, 0.001, 0.59], ["N", 0.6651, 0.1676, 0.5906], ["N", 0.8355, 0.5038, 0.5889], ["N", 0.0002, 0.8328, 0.5895], ["N", 0.0028, 0.3357, 0.5927], ["Ga", 0.1669, 0.6654, 0.5487], ["Ga", 0.3338, 0.0001, 0.5479], ["Ga", 0.1672, 0.1675, 0.5484], ["Ga", 0.3326, 0.5, 0.5494], ["Ga", 0.4996, 0.8321, 0.5491], ["Ga", 0.5002, 0.3342, 0.5478], ["Ga", 0.6662, 0.6668, 0.5484], ["Ga", 0.8335, 1.0, 0.5483], ["Ga", 0.6663, 0.1666, 0.5485], ["Ga", 0.8343, 0.5009, 0.5477], ["Ga", 1.0, 0.8332, 0.5479], ["Ga", 0.001, 0.3342, 0.5496], ["N", 0.0, 0.5, 0.5345], ["N", 0.1667, 0.8333, 0.5345], ["N", 0.0, 0.0, 0.5345], ["N", 0.1667, 0.3333, 0.5345], ["N", 0.3333, 0.6667, 0.5345], ["N", 0.3333, 0.1667, 0.5345], ["N", 0.5, 0.5, 0.5345], ["N", 0.6667, 0.8333, 0.5345], ["N", 0.5, 0.0, 0.5345], ["N", 0.6667, 0.3333, 0.5345], ["N", 0.8333, 0.6667, 0.5345], ["N", 0.8333, 0.1667, 0.5345], ["Ga", 0.0, 0.5, 0.4924], ["Ga", 0.1667, 0.8333, 0.4924], ["Ga", 0.0, 0.0, 0.4924], ["Ga", 0.1667, 0.3333, 0.4924], ["Ga", 0.3333, 0.6667, 0.4924], ["Ga", 0.3333, 0.1667, 0.4924], ["Ga", 0.5, 0.5, 0.4924], ["Ga", 0.6667, 0.8333, 0.4924], ["Ga", 0.5, 0.0, 0.4924], ["Ga", 0.6667, 0.3333, 0.4924], ["Ga", 0.8333, 0.6667, 0.4924], ["Ga", 0.8333, 0.1667, 0.4924], ["N", 0.1667, 0.6667, 0.4786], ["N", 0.3333, 1.0, 0.4786], ["N", 0.1667, 0.1667, 0.4786], ["N", 0.3333, 0.5, 0.4786], ["N", 0.5, 0.8333, 0.4786], ["N", 0.5, 0.3333, 0.4786], ["N", 0.6667, 0.6667, 0.4786], ["N", 0.8333, 1.0, 0.4786], ["N", 0.6667, 0.1667, 0.4786], ["N", 0.8333, 0.5, 0.4786], ["N", 0.0, 0.8333, 0.4786], ["N", 1.0, 0.3333, 0.4786], ["Ga", 0.1667, 0.6667, 0.4364], ["Ga", 0.3333, 1.0, 0.4364], ["Ga", 0.1667, 0.1667, 0.4364], ["Ga", 0.3333, 0.5, 0.4364], ["Ga", 0.5, 0.8333, 0.4364], ["Ga", 0.5, 0.3333, 0.4364], ["Ga", 0.6667, 0.6667, 0.4364], ["Ga", 0.8333, 1.0, 0.4364], ["Ga", 0.6667, 0.1667, 0.4364], ["Ga", 0.8333, 0.5, 0.4364], ["Ga", 0.0, 0.8333, 0.4364], ["Ga", 1.0, 0.3333, 0.4364], ["N", 0.0, 0.5, 0.4227], ["N", 0.1667, 0.8333, 0.4227], ["N", 0.0, 0.0, 0.4227], ["N", 0.1667, 0.3333, 0.4227], ["N", 0.3333, 0.6667, 0.4227], ["N", 0.3333, 0.1667, 0.4227], ["N", 0.5, 0.5, 0.4227], ["N", 0.6667, 0.8333, 0.4227], ["N", 0.5, 0.0, 0.4227], ["N", 0.6667, 0.3333, 0.4227], ["N", 0.8333, 0.6667, 0.4227], ["N", 0.8333, 0.1667, 0.4227], ["Ga", 0.0, 0.5, 0.3805], ["Ga", 0.1667, 0.8333, 0.3805], ["Ga", 0.0, 0.0, 0.3805], ["Ga", 0.1667, 0.3333, 0.3805], ["Ga", 0.3333, 0.6667, 0.3805], ["Ga", 0.3333, 0.1667, 0.3805], ["Ga", 0.5, 0.5, 0.3805], ["Ga", 0.6667, 0.8333, 0.3805], ["Ga", 0.5, 0.0, 0.3805], ["Ga", 0.6667, 0.3333, 0.3805], ["Ga", 0.8333, 0.6667, 0.3805], ["Ga", 0.8333, 0.1667, 0.3805], ["N", 0.1667, 0.6667, 0.3667], ["N", 0.3333, 1.0, 0.3667], ["N", 0.1667, 0.1667, 0.3667], ["N", 0.3333, 0.5, 0.3667], ["N", 0.5, 0.8333, 0.3667], ["N", 0.5, 0.3333, 0.3667], ["N", 0.6667, 0.6667, 0.3667], ["N", 0.8333, 1.0, 0.3667], ["N", 0.6667, 0.1667, 0.3667], ["N", 0.8333, 0.5, 0.3667], ["N", 0.0, 0.8333, 0.3667], ["N", 1.0, 0.3333, 0.3667], ["H", 0.3333, 1.0, 0.3448], ["H", 0.1667, 0.1667, 0.3448], ["H", 0.3333, 0.5, 0.3448], ["H", 0.5, 0.8333, 0.3448], ["H", 0.6667, 0.6667, 0.3448], ["H", 0.6667, 0.1667, 0.3448], ["H", 0.8333, 0.5, 0.3448], ["H", 0.0, 0.8333, 0.3448], ["H", 1.0, 0.3333, 0.3448], ["Ga", 0.9942, 0.4974, 0.0001], ["Ga", 0.1662, 0.8348, 0.0011], ["Ga", 0.0011, 0.9975, 0.0009], ["Ga", 0.1659, 0.3316, 0.9991], ["Ga", 0.3255, 0.6566, 0.0015], ["Ga", 0.333, 0.167, 0.9978], ["Ga", 0.5019, 0.5072, 0.9989], ["Ga", 0.6646, 0.8312, 0.0005], ["Ga", 0.5003, 0.0022, 0.0012], ["Ga", 0.6647, 0.333, 0.9987], ["Ga", 0.8361, 0.6684, 0.9998], ["Ga", 0.8346, 0.1671, 0.0014], ["N", 0.1619, 0.6641, 0.014], ["N", 0.3337, 0.004, 0.014], ["N", 0.1682, 0.1668, 0.0129], ["N", 0.3318, 0.4957, 0.0142], ["N", 0.4943, 0.8295, 0.0131], ["N", 0.4987, 0.336, 0.0118], ["N", 0.6693, 0.6679, 0.0139], ["N", 0.8335, 0.9987, 0.0147], ["N", 0.6671, 0.1682, 0.0137], ["N", 0.829, 0.4972, 0.0137], ["N", 0.0015, 0.8338, 0.0149], ["N", 0.0023, 0.3347, 0.0138], ["Ga", 0.1655, 0.6662, 0.056], ["Ga", 0.3331, 0.0011, 0.0558], ["Ga", 0.1673, 0.1669, 0.0553], ["Ga", 0.3332, 0.4989, 0.056], ["Ga", 0.4994, 0.8328, 0.0557], ["Ga", 0.4997, 0.3338, 0.0548], ["Ga", 0.6674, 0.6668, 0.0557], ["Ga", 0.8336, 0.9997, 0.0561], ["Ga", 0.667, 0.1675, 0.0559], ["Ga", 0.8326, 0.4996, 0.0556], ["Ga", 0.9999, 0.8333, 0.0563], ["Ga", 0.001, 0.3339, 0.0558], ["N", 0.0, 0.5, 0.0697], ["N", 0.1667, 0.8333, 0.0697], ["N", 0.0, 0.0, 0.0697], ["N", 0.1667, 0.3333, 0.0697], ["N", 0.3333, 0.6667, 0.0697], ["N", 0.3333, 0.1667, 0.0697], ["N", 0.5, 0.5, 0.0697], ["N", 0.6667, 0.8333, 0.0697], ["N", 0.5, 0.0, 0.0697], ["N", 0.6667, 0.3333, 0.0697], ["N", 0.8333, 0.6667, 0.0697], ["N", 0.8333, 0.1667, 0.0697], ["Ga", 0.0, 0.5, 0.1119], ["Ga", 0.1667, 0.8333, 0.1119], ["Ga", 0.0, 0.0, 0.1119], ["Ga", 0.1667, 0.3333, 0.1119], ["Ga", 0.3333, 0.6667, 0.1119], ["Ga", 0.3333, 0.1667, 0.1119], ["Ga", 0.5, 0.5, 0.1119], ["Ga", 0.6667, 0.8333, 0.1119], ["Ga", 0.5, 0.0, 0.1119], ["Ga", 0.6667, 0.3333, 0.1119], ["Ga", 0.8333, 0.6667, 0.1119], ["Ga", 0.8333, 0.1667, 0.1119], ["N", 0.1667, 0.6667, 0.1256], ["N", 0.3333, 1.0, 0.1256], ["N", 0.1667, 0.1667, 0.1256], ["N", 0.3333, 0.5, 0.1256], ["N", 0.5, 0.8333, 0.1256], ["N", 0.5, 0.3333, 0.1256], ["N", 0.6667, 0.6667, 0.1256], ["N", 0.8333, 1.0, 0.1256], ["N", 0.6667, 0.1667, 0.1256], ["N", 0.8333, 0.5, 0.1256], ["N", 0.0, 0.8333, 0.1256], ["N", 1.0, 0.3333, 0.1256], ["Ga", 0.1667, 0.6667, 0.1678], ["Ga", 0.3333, 1.0, 0.1678], ["Ga", 0.1667, 0.1667, 0.1678], ["Ga", 0.3333, 0.5, 0.1678], ["Ga", 0.5, 0.8333, 0.1678], ["Ga", 0.5, 0.3333, 0.1678], ["Ga", 0.6667, 0.6667, 0.1678], ["Ga", 0.8333, 1.0, 0.1678], ["Ga", 0.6667, 0.1667, 0.1678], ["Ga", 0.8333, 0.5, 0.1678], ["Ga", 0.0, 0.8333, 0.1678], ["Ga", 1.0, 0.3333, 0.1678], ["N", 0.0, 0.5, 0.1816], ["N", 0.1667, 0.8333, 0.1816], ["N", 0.0, 0.0, 0.1816], ["N", 0.1667, 0.3333, 0.1816], ["N", 0.3333, 0.6667, 0.1816], ["N", 0.3333, 0.1667, 0.1816], ["N", 0.5, 0.5, 0.1816], ["N", 0.6667, 0.8333, 0.1816], ["N", 0.5, 0.0, 0.1816], ["N", 0.6667, 0.3333, 0.1816], ["N", 0.8333, 0.6667, 0.1816], ["N", 0.8333, 0.1667, 0.1816], ["Ga", 0.0, 0.5, 0.2237], ["Ga", 0.1667, 0.8333, 0.2237], ["Ga", 0.0, 0.0, 0.2237], ["Ga", 0.1667, 0.3333, 0.2237], ["Ga", 0.3333, 0.6667, 0.2237], ["Ga", 0.3333, 0.1667, 0.2237], ["Ga", 0.5, 0.5, 0.2237], ["Ga", 0.6667, 0.8333, 0.2237], ["Ga", 0.5, 0.0, 0.2237], ["Ga", 0.6667, 0.3333, 0.2237], ["Ga", 0.8333, 0.6667, 0.2237], ["Ga", 0.8333, 0.1667, 0.2237], ["N", 0.1667, 0.6667, 0.2375], ["N", 0.3333, 1.0, 0.2375], ["N", 0.1667, 0.1667, 0.2375], ["N", 0.3333, 0.5, 0.2375], ["N", 0.5, 0.8333, 0.2375], ["N", 0.5, 0.3333, 0.2375], ["N", 0.6667, 0.6667, 0.2375], ["N", 0.8333, 1.0, 0.2375], ["N", 0.6667, 0.1667, 0.2375], ["N", 0.8333, 0.5, 0.2375], ["N", 0.0, 0.8333, 0.2375], ["N", 1.0, 0.3333, 0.2375], ["H", 0.3333, 1.0, 0.2595], ["H", 0.1667, 0.1667, 0.2595], ["H", 0.3333, 0.5, 0.2595], ["H", 0.5, 0.8333, 0.2595], ["H", 0.6667, 0.6667, 0.2595], ["H", 0.6667, 0.1667, 0.2595], ["H", 0.8333, 0.5, 0.2595], ["H", 0.0, 0.8333, 0.2595], ["H", 1.0, 0.3333, 0.2595], ["O", 0.4067, 0.3973, 0.9185], ["Ti", 0.0557, 0.4955, 0.7179], ["Ti", 0.0114, 0.9894, 0.8929], ["O", 0.6659, 0.0178, 0.7444], ["Ti", 0.8334, 0.5368, 0.6653], ["O", 0.4862, 0.9692, 0.6438], ["O", 0.2607, 0.9835, 0.6883], ["O", 0.129, 0.1895, 0.9023], ["O", 0.8652, 0.1085, 0.8065], ["O", 0.6473, 0.3996, 0.6911], ["O", 0.1922, 0.3127, 0.6466], ["Hf", 0.6573, 0.0009, 0.6658], ["O", 0.8465, 0.1544, 0.9623], ["O", 0.8277, 0.6539, 0.85], ["Ti", 0.7354, 0.3107, 0.7134], ["Hf", 0.1134, 0.3651, 0.8737], ["Hf", 0.0845, 0.84, 0.7113], ["O", 0.7501, 0.9249, 0.6992], ["O", 0.0345, 0.9935, 0.6963], ["Ti", 0.3136, 0.1514, 0.8095], ["O", 0.9403, 0.0676, 0.7495], ["O", 0.5103, 0.5682, 0.9614], ["O", 0.8971, 0.4872, 0.7004], ["O", 0.3878, 0.9599, 0.9114], ["O", 0.4533, 0.3207, 0.8213], ["Hf", 0.3261, 0.4902, 0.6726], ["O", 0.1151, 0.5757, 0.7528], ["O", 0.2889, 0.6267, 0.9615], ["O", 0.6527, 0.3193, 0.9584], ["O", 0.1535, 0.7062, 0.6993], ["O", 0.6021, 0.8456, 0.828], ["Ti", 0.1886, 0.7477, 0.7696], ["O", 0.0096, 0.968, 0.8556], ["Hf", 0.5322, 0.279, 0.8603], ["O", 0.8813, 0.8074, 0.9066], ["O", 0.6244, 0.2504, 0.7434], ["O", 0.1042, 0.739, 0.8075], ["O", 0.6665, 0.9943, 0.8732], ["O", 0.6996, 0.8539, 0.6449], ["O", 0.3392, 0.1762, 0.9563], ["Hf", 0.8112, 0.3938, 0.9279], ["O", 0.3684, 0.1038, 0.7783], ["Ti", 0.5099, 0.3494, 0.6633], ["Hf", 0.2206, 0.6981, 0.8387], ["Hf", 0.5088, 0.0583, 0.7619], ["O", 0.3432, 0.0747, 0.8436], ["O", 0.9051, 0.8661, 0.799], ["O", 0.6795, 0.8572, 0.9614], ["Ti", 0.4942, 0.7331, 0.7961], ["O", 0.5548, 0.4812, 0.8613], ["O", 0.9945, 0.9932, 0.9607], ["O", 0.1784, 0.3372, 0.9586], ["Ti", 0.251, 0.2606, 0.933], ["O", 0.9061, 0.3022, 0.7292], ["O", 0.685, 0.1852, 0.9153], ["Hf", 0.4944, 0.155, 0.9315], ["O", 0.8248, 0.6832, 0.6427], ["O", 0.4921, 0.4899, 0.6453], ["O", 0.1005, 0.5126, 0.8535], ["O", 0.4073, 0.1675, 0.8934], ["Hf", 0.7015, 0.07, 0.8298], ["O", 0.4419, 0.7509, 0.9151], ["Hf", 0.3033, 0.8259, 0.67], ["Ti", 0.8024, 0.1449, 0.8928], ["O", 0.8629, 0.0343, 0.9095], ["O", 0.66, 0.2162, 0.848], ["O", 0.8916, 0.5829, 0.9095], ["O", 0.3507, 0.87, 0.7515], ["O", 0.8048, 0.1424, 0.6425], ["O", 0.3211, 0.649, 0.6481], ["O", 0.873, 0.6764, 0.9619], ["Ti", 0.8269, 0.1015, 0.7276], ["O", 0.9145, 0.2124, 0.8622], ["O", 0.1753, 0.4593, 0.6994], ["O", 0.371, 0.1807, 0.6428], ["O", 0.3856, 0.6181, 0.852], ["O", 0.5967, 0.6698, 0.8987], ["O", 0.6615, 0.3909, 0.8975], ["Ti", 0.1282, 0.5027, 0.935], ["O", 0.1804, 0.8261, 0.6408], ["O", 0.1458, 0.1319, 0.8002], ["O", 0.2412, 0.4831, 0.9084], ["O", 0.0218, 0.9985, 0.6427], ["Hf", 0.3394, 0.8167, 0.9414], ["O", 0.2411, 0.34, 0.8479], ["Ti", 0.5597, 0.7915, 0.7187], ["O", 0.1798, 0.8378, 0.9617], ["Hf", 0.8638, 0.8579, 0.6692], ["O", 0.4813, 0.8701, 0.6956], ["O", 0.1468, 0.948, 0.9057], ["O", 0.7057, 0.1547, 0.6948], ["Hf", 0.5193, 0.7866, 0.8736], ["O", 0.1502, 0.6701, 0.9215], ["Hf", 0.9829, 0.8029, 0.8306], ["Ti", 0.4161, 0.4709, 0.8371], ["O", 0.8962, 0.7201, 0.6923], ["O", 0.6728, 0.3854, 0.6405], ["O", 0.4798, 0.0033, 0.9616], ["Hf", 0.7351, 0.6014, 0.8873], ["O", 0.9719, 0.469, 0.9603], ["O", 0.5697, 0.0378, 0.7991], ["O", 0.1368, 0.8091, 0.8595], ["O", 0.4878, 0.6313, 0.6995], ["Hf", 0.0122, 0.7606, 0.9316], ["Ti", 0.4516, 0.5825, 0.9268], ["Ti", 0.8398, 0.9998, 0.9489], ["O", 0.5394, 0.7533, 0.7575], ["Hf", 0.1995, 0.1234, 0.6702], ["O", 0.9557, 0.5212, 0.6437], ["Ti", 0.9638, 0.0431, 0.7884], ["Ti", 0.2917, 0.9614, 0.8773], ["O", 0.967, 0.3591, 0.9106], ["O", 0.0838, 0.8155, 0.7524], ["O", 0.3779, 0.8503, 0.8632], ["O", 0.3198, 0.7163, 0.7999], ["O", 0.3491, 0.3097, 0.6873], ["O", 0.467, 0.5628, 0.8022]]}, "definitions": "The barrier for holes is the channel's valence edge less the insulator's, and that for electrons is the insulator's conduction edge less the channel's. By our own rule, the glass's valence edge passes over one filled level for every 20 anions, which in oxides usually puts it 0.2 to 0.7 eV under the highest, and with nitrogen can put it further. Its conduction edge passes over up to as many empty levels that are spread over fewer than ten atoms.", "run_times": ["r²SCAN and HSE06 on the channel's crystal (4 atoms): 11 s on 16 vCPUs (Intel Xeon).", "melt, quench and vibrations of the glass with PET-MAD, 6 runs (102 atoms): 2,140 to 2,190 s each on 4 vCPUs (AMD EPYC).", "r²SCAN relaxation of the glass in the DFT code, 6 runs (102 atoms): 198 to 529 s each on 16 vCPUs (AMD EPYC, Intel Xeon).", "levels of the glass in the DFT code, once with HSE06 and twice with dielectric-dependent PBE0, 6 runs (102 atoms): 435 to 1,007 s each on 16 vCPUs (AMD EPYC, Intel Xeon).", "melt and quench of the insulator on the channel with PET-MAD, 10 runs (285 atoms): 723 to 2,767 s each on 16 vCPUs (AMD EPYC, Intel Xeon).", "r²SCAN relaxation of the stack in the DFT code, 10 runs (375 atoms): 566 to 1,362 s each on 16 vCPUs (AMD EPYC, Intel Xeon)."]}